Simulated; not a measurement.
{"formula": "Sr2RhSbO6", "space_group": "P2_1/c", "property": "point defect", "of": {"defect": "O vacancy", "site": ["O", "4e", 0.253, 0.7211, 0.464]}, "method": {"name": "r²SCAN supercell at one k-point, searched from several starting structures in PBEsol, corrected for its size, and set against HSE06's band edges", "program": "VASP 6.6.1, with our DFT code for the band edges and the permittivity, our DFT code for the search for higher spins, and pydefect 0.10.1 for the correction", "known_error": "Seven anion vacancies' levels were 0.6 eV from measured ones on average; formation energies were 0.5 eV off for Schottky and Frenkel pairs, nearly all in halides, and a like calculation of neutral oxygen vacancies was 0.8 eV off."}, "notes": ["This method has missed carriers that trap themselves on low-spin Co in its oxides, so it may miss one on Rh here, and a level near a band edge may in truth be deeper.", "O₂ is taken as no richer than at 1000 K and 1 bar, and all else is at 0 K."], "caution": "Some of these results are doubtful; see the notes after them.", "values": {"host_band_gap_eV": 2.03, "stable_charges": null, "transition_levels": [{"charges": "0/-1", "above_valence_band_eV": 1.72, "below_conduction_band_eV": 0.31}], "formation_energy_with_fermi_level_at_valence_band_top_eV": {"0": 2.01, "-1": 3.73}, "formation_energy_with_fermi_level_in_mid_gap_eV": 2.01, "growth_for_these_energies": {"favours_the_defect": "most", "chemical_potentials_from_elements_at_0_K_eV": {"O": -1.68}, "in_equilibrium_with": ["the phases into which the crystal would decompose, in its place", "elemental Rh", "solid SrRh₂O₄ (structure by analogy)", "solid Sr₆Sb₂O₁₁ (structure by analogy)", "solid Sr₂Sb₂O₇ from the Materials Project"]}, "opposite_growth": {"chemical_potentials_from_elements_at_0_K_eV": {"O": -1.4}, "in_equilibrium_with": ["the phases into which the crystal would decompose, in its place", "solid SrRh₂O₄ (structure by analogy)", "solid Sr₆Sb₂O₁₁ (structure by analogy)", "solid Sr₂Sb₂O₇ from the Materials Project", "solid Sr₆Rh₅O₁₅ from the Materials Project"], "adds_to_formation_energy_eV": 0.27}, "unpaired_electrons": {"0": 0, "-1": 1}, "capture_of_a_carrier": {"charge_before": -1, "captures": "hole", "zero_phonon_line_eV": 1.72, "relaxation_energy_eV": 0.26, "mean_phonon_energy_meV": 57, "huang_rhys_factor": null, "classical_barrier_to_nonradiative_capture_eV": null, "emission_peak_if_radiative_eV": 1.46, "emission_width_at_300_K_eV": 0.32}}, "structure": {"cell": {"a": 5.649, "b": 5.61, "c": 9.743, "beta": 125.35}, "sites": [["Sr", "4e", 0.2438, 0.0292, 0.7491], ["Rh", "2a", 0, 0, 0], ["Sb", "2d", 0.5, 0, 0.5], ["O", "4e", 0.1867, 0.2125, 0.464], ["O", "4e", 0.253, 0.7211, 0.464], ["O", "4e", 0.3238, 0.0086, 0.255]], "relaxed_in": "r²SCAN", "starting_structure": "a calculated one from the Alexandria database"}, "ground_state": {"method": "r²SCAN", "program": "our DFT code", "energy_above_hull_meV_per_atom": 19, "magnetic_order": "none"}, "notes_on_the_results": {"notes": ["Charges from +2 to −2 were calculated, in a supercell of 80 atoms whose images lie 11.2 Å apart. There, at one mean-value k-point, away from Γ, VASP relaxed 14 defect structures with PBEsol, and then, with r²SCAN, the best at each charge that the defect held. A relaxation stops, often at its first step in the second functional, once it is predicted to gain under 4 meV more in the first or 8 meV in the second, and that gain is counted. One that runs out of steps may have up to 50 meV left. The size correction (after Kumagai and Oba) uses a static permittivity of 14.4 to 15.7 by axis. Of three sites it is on the one that is lowest at a charge of +2, by 0.07 and 0.10 eV in PBEsol. Its other charges were started only there, and on another site its levels may differ.", "Aligned by the mean electrostatic potential, HSE06's valence-band top lies 1.05 eV below r²SCAN's, and its conduction-band bottom 0.19 eV above r²SCAN's, whose gap is 0.79 eV with the supercell's settings. These values leave out spin–orbit coupling, which narrows the ground state's gap by 0.04 eV. Unless it is said below, a deep level stays put while those edges move, so its depth changes by that edge's shift.", "It isn't clear whether one of its orbitals shifts with a band edge from r²SCAN to HSE06, which leaves its donor level (between 1.47 and 2.03 eV below the conduction-band bottom) unsettled.", "At a charge of +1, with three unpaired electrons and 44% of the atoms' spin on one Rh, its nearest Sb (at first 1.99 Å away) moves by under 0.05 Å on average, and its nearest Rh (at first 2.07 Å away) moves about 0.05 Å inwards. At a charge of 0, its nearest Sb (at first 1.99 Å away) moves about 0.1 Å inwards, and its nearest Rh (at first 2.07 Å away) moves about 0.15 Å inwards. At a charge of −1, with one unpaired electron and 58% of the atoms' spin on one Rh, its nearest Sb (at first 1.99 Å away) moves about 0.15 Å inwards, and its nearest Rh (at first 2.07 Å away) moves about 0.2 Å inwards.", "These energies put the crystal 19 meV per atom above its competing phases of other formulas, which is within the functional's error, so it is taken as level with them, which narrows the chemical potentials' range or fixes them.", "Where a closed shell's last filled and first empty orbitals lay close in energy and were at least partly localised, our DFT code relaxed it in r²SCAN both without spin and as a triplet. For the charge of −2, where they lay 0.14 eV apart, the triplet puts an electron into the conduction band, and so isn't counted as a state of the defect; its total energy is 0.10 eV lower than the closed shell's. With the true, wider gap the defect might hold such a triplet, so the spin at −2 is unsure in r²SCAN. No state with opposed spins and no net moment was sought.", "For the charge of −2 the higher spin is passed over only for how its spread carriers are counted. With the true, wider gap the defect might hold them otherwise than in r²SCAN, and that spin might then be the lower. So the energy at a charge of −2 turns on that, and isn't settled.", "At a charge of −1 the defect can capture a hole from the valence-band top, which frees 1.72 eV. The atoms then move, by 1.5 amu^½ Å in mass-weighted distance, and give 0.26 eV to phonons, so the emission peaks at 1.46 eV. Of that relaxation, 0.12 eV is the correction for the cell's size, mostly for the ions' polarisation beyond it. The motion and its forces are only those within the cell. By the forces that set off that motion, the phonons' mean energy is 57 meV. That makes the band 0.29 eV wide at half its height in the cold, and 0.32 eV at 300 K. The classical barrier to capture and the Huang–Rhys factor are too sensitive to the small forces that were left on the initial structure to be given. Any error in HSE06's gap passes into these energies. Stiff modes rule the phonons' mean energy, so a Huang–Rhys factor made from it would be a lower bound. In our tests in GaN, this method's emission peaks were 0.15 to 0.9 eV too low.", "This method gives each carrier all of its band edge's move from r²SCAN to HSE06, or none of it, though a carrier may really take a part. Carriers that several atoms near the defect share are given none, which may leave the calculated state too low at a charge of +1. Carriers in a wide orbital are given all of it, which raises the calculated state by 0.4 eV at a charge of −2, and may be too much. So the energy at a charge of +1 or −2 turns on that, and isn't settled. That leaves the list of stable charges and the level (+1/0) unsettled.", "The energy at a charge of +1 turns on whether one of its orbitals shifts with a band edge from r²SCAN to HSE06, so neither that nor its levels are settled. Whether a charge more positive than 0 is stable isn't known, since that turns on an energy that this method can't give.", "These numbers aren't settled, and are only for information. The charges that came out stable are +1, 0 and −1. With the Fermi level at the valence-band top, the formation energy came out at 1.45 eV at a charge of +1 and 6.37 eV at −2. Counted from the valence-band top, the runs put the level (+1/0) at 0.56 eV.", "Each charge's spin was chosen at a k-point that splits degenerate levels, and in PBEsol unless another came close there or a triplet was run as above, so a higher one may be the true one.", "The remaining notes are on the crystal's structure and ground state.", "In our tests on compounds of Rh, Ir, Pd, Pt or Au with oxygen or a halogen, so narrow a gap in r²SCAN was typically 45 to 65% narrower than HSE06's, which may itself be too wide."]}, "run_times": {"this_property": ["Our DFT code, r²SCAN single point (20 atoms, 36 k-points): 11 s on 4 vCPUs (Intel Xeon).", "Our DFT code, HSE06 single point with band energies (20 atoms, 75 k-points, bands at 1 k-point): 3.1 min on 16 vCPUs (Intel Xeon).", "Our DFT code, r²SCAN single point with band energies (20 atoms, 80 k-points, bands at 4 k-points): 16 s on 4 vCPUs (Intel Xeon).", "Our DFT code, r²SCAN DFPT Γ-point phonons, permittivity and Born charges with their ground state (20 atoms, 96 k-points, further k-points of its own for the field's response): 2.6 min on 16 vCPUs (Intel Xeon).", "pydefect, finite-size charge corrections, 16 runs: 2 to 4 s each on 4 vCPUs, summing to 41 s.", "Our DFT code, r²SCAN relaxation of a supercell's atoms, to compare its spins, 2 runs (79 atoms, 1 k-point): 73 s (2 steps) and 4.0 min (spin-polarised, 3 steps) on 4 vCPUs (Intel Xeon).", "Its runs, timed or not, include those on the perfect crystal, and any on an element, but not those behind its hull of competing phases."]}}